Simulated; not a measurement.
{"material": "amorphous La₄₆Hf₃₈Si₁₆ oxynitride with 6% N", "family": "amorphous high-κ oxides", "design": {"base": "La", "second": "Hf", "second_percent": 38, "third": "Si", "third_percent": 16, "fourth": null, "fourth_percent": 0, "nitrogen": 6}, "nominal_atomic_percent": {"Hf": 13.98, "La": 16.92, "N": 3.79, "O": 59.42, "Si": 5.89}, "method": "One cell of this glass, which learned potentials quenched from the melt and DFT then relaxed. One cell's values scatter about the glass's. Springs kept the hot anions from pairing. So fast a quench leaves more disorder than a real glass has, and the composition may really crystallise or unmix. VASP then calculated the cells in r²SCAN+rVV10 at one k-point, without spin. A cell counts as relaxed if no force is over 0.15 eV/Å. A learned potential proposes how the ions follow a strain or a field, and directions in which it slides are pinned. That can leave one cell's modulus a fifth too high. The moduli are Voigt's averages, an upper bound. Neighbours are counted within 1.32 times the cation's usual distance to its three nearest anions, and their means are over the cations. The mean bond length averages each kind of bond's median. The formation energy is from the elements' crystals and molecules, whose runs had their own cutoff and k-meshes, with no correction. The electrons' responses are plain r²SCAN's. The spectrum is of independent electrons on a finer mesh, with the empty bands raised by HSE06's shift. Tauc's line is fitted where α is 30,000 to 200,000 per cm, and no gap is given where it ends well below the cells' lowest transitions. The index is at 633 nm, from ε∞ in a finite field, with that spectrum's dispersion.", "check_against_measurements": {"summary": "Against measurements on dense films and bulk glasses of oxides and oxynitrides, this method's mean error, and its root-mean-square error in a change, were: density 1% low and 5% (45 cases); Young's modulus 18% low and 21% (29 cases); index 1% high and 3% (34 cases); dielectric constant κ 3% low and 37% (76 cases); Tauc gap 13% low and 23% (31 cases, and 1 with no value). Over amorphous materials of all sorts, they were 1% high and 2% for 50 bond lengths, and 1% high and 13% for 53 coordination numbers. No formation energy or thermal conductivity was compared.", "properties": {"density": {"bar": "met", "least_change_taken_as_resolved": "12%"}, "Young's modulus": {"bar": "missed, with an error in a change of 21% (23% among films), against a bar of 11% and 64% for predicting no change", "least_change_taken_as_resolved": "26%"}, "refractive index": {"bar": "missed, with an error in a change of 4.1% among films, against a bar of 3.5% and 19% for predicting no change", "least_change_taken_as_resolved": "7%"}, "dielectric constant κ": {"bar": "missed, with an error in a change of 37% (45% among films), against a bar of 15% and 90% for predicting no change", "least_change_taken_as_resolved": "57%"}, "Tauc gap": {"bar": "missed, with an error in a change of 23%, against a bar of 9% and 39% for predicting no change", "least_change_taken_as_resolved": "26%"}, "mean bond length": {"bar": "missed, with an error in a change of 2.7% among films, against a bar of 2% and 22% for predicting no change", "least_change_taken_as_resolved": "4%"}, "mean coordination number": {"bar": "missed, with an error in a change of 13% (15% among films), against a bar of 10% and 69% for predicting no change", "least_change_taken_as_resolved": "17%"}}}, "known_limit": "In the comparison with measurements, five of nine films with much La or Zr had a calculated κ of 1.6 to 1.8 times the measured one, though two of LaLuO₃ had a third too little. So a rise in κ that comes from adding either may not be real.", "atoms_in_the_cell": {"Hf": 14, "La": 17, "N": 3, "O": 61, "Si": 6}, "density_g_per_cm3": 6.895, "youngs_modulus_gpa": 102.494, "mean_coordination": 6.189, "mean_bond_length_angstrom": 2.261, "formation_energy_ev_per_atom": -3.562, "static_dielectric_constant": 19.228, "refractive_index": 2.014, "tauc_gap_ev": 4.749, "bulk_modulus_gpa": 101.167, "shear_modulus_gpa": 38.499, "electronic_dielectric_constant": 3.936, "hse06_gap_between_levels_at_gamma_ev": 4.485, "failures": [], "structure_from_the_learned_potential": {"cubic_cell_side_angstrom": 11.343, "positions_angstrom": {"Hf": [[8.081, 2.763, 0.804], [2.863, 10.918, 6.359], [7.382, 2.99, 5.935], [11.019, 1.266, 0.423], [2.353, 2.996, 1.471], [4.355, 6.967, 9.463], [11.196, 6.256, 4.023], [2.946, 11.083, 1.962], [1.212, 1.52, 8.016], [5.814, 5.871, 6.346], [2.007, 4.424, 9.198], [9.664, 1.987, 8.829], [7.473, 4.867, 8.961], [8.048, 4.891, 3.27]], "La": [[7.914, 10.709, 1.473], [10.551, 2.051, 3.814], [10.706, 5.096, 0.209], [1.546, 10.242, 10.302], [7.929, 7.978, 9.899], [3.805, 2.941, 6.301], [5.505, 1.738, 2.867], [10.333, 10.335, 7.431], [5.084, 8.999, 4.061], [4.926, 2.36, 9.985], [6.488, 10.832, 7.766], [2.367, 7.29, 1.505], [10.809, 8.894, 1.8], [8.389, 7.97, 5.664], [2.143, 7.411, 6.572], [5.42, 5.227, 0.833], [10.808, 4.807, 7.013]], "N": [[6.928, 6.272, 2.18], [9.236, 6.801, 3.446], [1.965, 10.979, 8.166]], "O": [[6.762, 3.619, 2.161], [4.078, 7.037, 0.133], [0.367, 5.878, 9.286], [5.377, 0.145, 9.74], [4.228, 2.893, 0.661], [3.646, 9.084, 6.057], [2.319, 7.595, 9.194], [1.966, 1.531, 6.112], [8.307, 9.111, 7.889], [5.7, 2.547, 5.041], [4.841, 10.795, 2.451], [9.253, 4.193, 1.775], [8.668, 3.499, 7.789], [1.586, 4.159, 11.244], [0.337, 6.236, 2.03], [1.949, 6.033, 4.515], [0.489, 7.754, 11.122], [0.227, 3.295, 8.711], [4.328, 6.647, 7.456], [0.879, 9.987, 5.841], [3.15, 4.608, 2.591], [7.5, 8.879, 3.077], [6.951, 3.598, 10.539], [6.25, 6.272, 9.972], [11.309, 8.56, 8.705], [0.718, 8.373, 3.789], [7.433, 6.356, 7.563], [10.669, 1.362, 7.14], [10.902, 4.39, 4.66], [6.549, 9.639, 11.256], [6.776, 1.251, 0.83], [2.546, 10.407, 3.941], [4.51, 0.625, 6.777], [8.963, 5.764, 9.891], [0.369, 2.653, 1.883], [10.53, 10.671, 0.407], [4.327, 5.022, 5.051], [10.878, 6.896, 5.99], [11.318, 0.836, 9.697], [8.736, 8.05, 0.95], [2.861, 2.618, 8.648], [6.69, 10.051, 5.521], [9.379, 1.374, 1.695], [3.875, 4.941, 9.703], [3.061, 1.624, 2.813], [1.758, 9.522, 1.435], [1.872, 4.992, 7.247], [9.232, 10.292, 5.268], [6.009, 3.93, 7.469], [7.509, 0.35, 3.585], [3.991, 6.975, 3.226], [1.797, 0.943, 0.53], [8.486, 0.476, 8.858], [9.733, 2.695, 10.798], [6.226, 7.418, 5.266], [5.1, 8.935, 9.328], [0.006, 10.913, 3.353], [8.557, 2.951, 4.317], [7.364, 4.952, 5.234], [3.777, 10.271, 0.016], [7.775, 0.957, 6.184]], "Si": [[3.381, 5.614, 3.882], [5.16, 10.073, 10.538], [0.97, 9.942, 4.221], [0.717, 7.426, 9.557], [8.032, 7.5, 2.372], [7.838, 11.11, 5.035]]}}, "structure_relaxed_by_dft": {"cubic_cell_side_angstrom": 11.335, "positions_angstrom": {"Hf": [[8.065, 2.781, 0.807], [2.879, 10.906, 6.349], [7.383, 2.979, 5.946], [11.003, 1.285, 0.424], [2.355, 2.992, 1.472], [4.34, 6.977, 9.465], [11.195, 6.254, 4.042], [2.95, 11.08, 1.952], [1.215, 1.506, 8.009], [5.808, 5.862, 6.349], [2.006, 4.406, 9.191], [9.659, 1.982, 8.815], [7.45, 4.866, 8.956], [8.066, 4.881, 3.286]], "La": [[7.87, 10.71, 1.447], [10.538, 2.034, 3.82], [10.7, 5.096, 0.215], [1.521, 10.245, 10.309], [7.944, 7.952, 9.869], [3.809, 2.933, 6.312], [5.496, 1.753, 2.863], [10.332, 10.313, 7.4], [5.094, 9.001, 4.044], [4.948, 2.36, 9.986], [6.484, 10.792, 7.756], [2.336, 7.278, 1.55], [10.791, 8.906, 1.792], [8.362, 7.954, 5.645], [2.157, 7.41, 6.578], [5.385, 5.253, 0.856], [10.761, 4.855, 7.063]], "N": [[6.948, 6.249, 2.161], [9.231, 6.811, 3.453], [1.957, 10.953, 8.154]], "O": [[6.77, 3.616, 2.19], [4.024, 7.045, 0.131], [0.378, 5.877, 9.278], [5.376, 0.149, 9.719], [4.227, 2.904, 0.668], [3.669, 9.07, 6.037], [2.307, 7.626, 9.171], [1.973, 1.508, 6.103], [8.304, 9.114, 7.87], [5.695, 2.544, 5.049], [4.855, 10.799, 2.442], [9.265, 4.18, 1.785], [8.653, 3.49, 7.782], [1.566, 4.134, 11.23], [0.33, 6.195, 2.046], [1.963, 6.06, 4.493], [0.501, 7.709, 11.148], [0.222, 3.289, 8.69], [4.334, 6.651, 7.458], [0.898, 9.938, 5.839], [3.139, 4.599, 2.59], [7.504, 8.879, 3.052], [6.938, 3.636, 10.552], [6.242, 6.286, 9.968], [11.246, 8.57, 8.767], [0.714, 8.363, 3.763], [7.427, 6.366, 7.561], [10.662, 1.335, 7.132], [10.868, 4.402, 4.703], [6.534, 9.613, 11.231], [6.752, 1.276, 0.793], [2.563, 10.389, 3.935], [4.526, 0.613, 6.782], [8.977, 5.747, 9.847], [0.371, 2.642, 1.896], [10.515, 10.674, 0.4], [4.328, 5.011, 5.053], [10.873, 6.92, 5.996], [11.323, 0.85, 9.693], [8.744, 8.038, 0.925], [2.871, 2.607, 8.649], [6.695, 10.03, 5.505], [9.354, 1.378, 1.68], [3.866, 4.95, 9.697], [3.065, 1.623, 2.818], [1.755, 9.522, 1.434], [1.872, 4.998, 7.246], [9.238, 10.282, 5.234], [6.003, 3.921, 7.483], [7.498, 0.357, 3.57], [4.039, 6.951, 3.201], [1.802, 0.946, 0.53], [8.449, 0.493, 8.862], [9.72, 2.694, 10.785], [6.205, 7.391, 5.242], [5.089, 8.934, 9.294], [0.031, 10.922, 3.36], [8.542, 2.932, 4.318], [7.38, 4.947, 5.251], [3.77, 10.273, 0.007], [7.776, 0.948, 6.176]], "Si": [[3.396, 5.609, 3.874], [5.147, 10.067, 10.513], [0.988, 9.925, 4.216], [0.712, 7.428, 9.569], [8.036, 7.488, 2.354], [7.838, 11.1, 5.018]]}}, "run_times": ["melt and quench on the learned potential PET-MAD-S 1.6 (with VASP's single points, to correct its pressure), 6 runs (98 to 103 atoms): 4,159 to 6,564 s each on 4 vCPUs (Intel Xeon).", "r²SCAN+rVV10 relaxation in VASP, 6 runs (98 to 103 atoms): 462 to 8,015 s each on 16 vCPUs (AMD EPYC, Intel Xeon).", "r²SCAN response to a field in VASP, 4 runs (98 to 103 atoms): 1,988 to 4,349 s each on 16 vCPUs (AMD EPYC, Intel Xeon).", "r²SCAN+rVV10 force constants in VASP, 4 runs (98 to 103 atoms): 1,110 to 2,280 s each on 16 vCPUs (AMD EPYC).", "r²SCAN+rVV10 elastic constants in VASP, 6 runs (98 to 103 atoms): 1,207 to 3,556 s each on 16 vCPUs (AMD EPYC, Intel Xeon).", "HSE06 levels in VASP, 4 runs (98 to 103 atoms): 439 to 663 s each on 16 vCPUs (AMD EPYC, Intel Xeon).", "r²SCAN optical spectrum in VASP, 4 runs (98 to 103 atoms): 822 to 1,554 s each on 16 vCPUs (AMD EPYC, Intel Xeon)."]}